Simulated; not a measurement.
{"formula": "V2Si2O7", "space_group": "P-1", "property": "lattice thermal conductivity", "of": {"temperature_K": 600}, "method": {"name": "the phonons' Boltzmann equation with three-phonon, four-phonon and isotope scattering but none by spins, and wave-like tunnelling between branches, on forces from r²SCAN+U", "program": "The DFT code, phono3py 4.13 and FourPhonon 1.3, with our own scripts for the force constants", "known_error": "In our test of r²SCAN near 300 K on 7 crystals with such strongly damped phonons, it was typically a factor of 1.4 from the measured value, and mostly too low. None of those was a metal or a magnet, or held hydrogen."}, "notes": ["The crystal is taken as perfectly ordered, and any mixing of its elements on one kind of site, as in a solid solution, would usually lower the conductivity, and greatly if their masses differ widely.", "The conductivity is a mean over directions, for the perfect lattice as it is at 0 K, whether or not that survives to this temperature.", "The force constants were fitted to the forces in 70 randomly displaced supercells, with Born charges found by perturbation theory with PBEsol+U, on the crystal as relaxed in that, with a U of 2.4 eV on V.", "The forces are those of the antiferromagnetic state that was calculated, at 0 K. Heat that the spins carry is left out, and so is their scattering of phonons. That scattering would lower the lattice's part, above all where the spins are disordered. In our test at 300 K, MnF₂, MnO and MnTe, and NiO and Fe₂O₃ with a U, came out at 0.7 to 1.4 times their measured conductivities, but Cr₂O₃ at 3.4 times.", "The strongest bonds set the cubic forces' share, which says little of a loosely held atom.", "The carriers' medians are weighted by the heat that each mode carries, and that of the free path needn't be the product of the other two. These medians follow whichever modes still carry the heat, so more scattering can raise them.", "Branches are counted from the lowest at each wavevector.", "The phonons' mesh has 891 wavevectors, and a listed mode's share of the heat is that of all its equivalent wavevectors together. The modes nearest Γ also stand for the longer waves that the mesh misses, so their shares, and those of the lowest frequencies, depend on the mesh. The four-phonon rates are sampled at random, so the lifetime and share of a mode that is scattered mostly that way can be far off.", "Tunnelling between branches is in the conductivity, and is left out of the shares of the heat and of the medians.", "The grains' walls are taken to scatter every phonon. The values by axis within one grain have the bulk crystal's tunnelling.", "An element's sites are numbered in the order in which the structure lists them.", "The heat capacity and the diffusivity too are the vibrations' alone.", "Wavevectors q are in the reciprocal axes of the conventional cell.", "The remaining notes are on the crystal's structure and ground state.", "In our tests on oxides, the gap in r²SCAN with a U missed measured ones by 0.5 eV on average, and was about as often too wide as too narrow.", "r²SCAN+U can choose the wrong magnetic order, or give one to a crystal that really has none."], "caution": "Some of these results are doubtful; see the notes after them.", "structure": {"cell": {"a": 4.639, "b": 5.112, "c": 5.32, "alpha": 105.67, "beta": 96.41, "gamma": 97.98}, "sites": [["V", "2i", 0.4905, 0.3236, 0.6914], ["Si", "2i", 0.095, 0.7724, 0.7707], ["O", "1a", 0, 0, 0], ["O", "2i", 0.2252, 0.4027, 0.3922], ["O", "2i", 0.2888, 0.9319, 0.6031], ["O", "2i", 0.2901, 0.5921, 0.9131]], "relaxed_in": "r²SCAN+U (U = 1 eV on V)", "starting_structure": "a calculated one from the Alexandria database"}, "values": {"conductivity_W_per_m_K": 4.0, "conductivity_by_axis_W_per_m_K": {"a": 3.9, "b": 4.0, "c": 3.9}, "principal_conductivities_W_per_m_K": [3.8, 4.0, 4.1], "isotopically_pure_conductivity_W_per_m_K": 4.0, "conductivity_in_100_nm_grains_W_per_m_K": 3.3, "conductivity_by_axis_within_one_100_nm_grain_W_per_m_K": {"a": 3.3, "b": 3.3, "c": 3.1}, "frequency_below_which_heat_is_carried_in_100_nm_grains_cm-1": {"50%": 124, "90%": 519}, "percent_of_heat_by_the_lowest_three_branches_in_100_nm_grains": 55, "lattice_thermal_diffusivity_mm2_per_s": 1.2, "isochoric_heat_capacity_MJ_per_m3_K": 3.35, "heat_carriers": {"median_free_path_nm": 9.6, "median_speed_km_per_s": 4.0, "median_lifetime_ps": 2.1, "percent_of_heat_capacity_that_carries_half_the_heat": 0.75}, "frequency_below_which_heat_is_carried_cm-1": {"50%": 89, "90%": 462}, "percent_of_heat_by_frequency_cm-1": {"0 to 100": 54, "100 to 200": 18, "200 to 300": 11, "300 to 400": 5, "400 to 500": 3, "500 to 600": 3, "600 to 700": 1, "over 700": 4}, "percent_of_heat_by_branch": {"1": 28, "2": 24, "3": 12, "4": 3, "5": 4, "6": 3, "7 to 33": 26}, "modes_that_carry_the_most_heat": [{"branch": 3, "at": "q = (1/11, 0, 0)", "equivalent_wavevectors": 2, "frequency_cm-1": 57, "speed_km_per_s": 8.3, "lifetime_ps": 11, "percent_of_heat": 3.1}, {"branch": 2, "at": "q = (1/11, 0, 0)", "equivalent_wavevectors": 2, "frequency_cm-1": 35, "speed_km_per_s": 5.2, "lifetime_ps": 27, "percent_of_heat": 3.0}, {"branch": 1, "at": "q = (0, 0, 1/9)", "equivalent_wavevectors": 2, "frequency_cm-1": 31, "speed_km_per_s": 4.2, "lifetime_ps": 37, "percent_of_heat": 2.9}, {"branch": 1, "at": "q = (1/11, 0, −1/9)", "equivalent_wavevectors": 2, "frequency_cm-1": 38, "speed_km_per_s": 4.6, "lifetime_ps": 24, "percent_of_heat": 2.0}, {"branch": 3, "at": "q = (0, 1/9, 0)", "equivalent_wavevectors": 2, "frequency_cm-1": 71, "speed_km_per_s": 8.9, "lifetime_ps": 5.3, "percent_of_heat": 1.9}, {"branch": 2, "at": "q = (0, 1/9, −1/9)", "equivalent_wavevectors": 2, "frequency_cm-1": 49, "speed_km_per_s": 5.5, "lifetime_ps": 14, "percent_of_heat": 1.9}, {"branch": 1, "at": "q = (1/11, −1/9, 1/9)", "equivalent_wavevectors": 2, "frequency_cm-1": 42, "speed_km_per_s": 4.3, "lifetime_ps": 24, "percent_of_heat": 1.7}, {"branch": 1, "at": "q = (0, 1/9, −1/9)", "equivalent_wavevectors": 2, "frequency_cm-1": 40, "speed_km_per_s": 4.5, "lifetime_ps": 17, "percent_of_heat": 1.6}], "heat_capacity_weighted_anharmonic_linewidth_percent_of_frequency": 5.2, "cubic_forces_at_classical_thermal_displacements_percent_of_harmonic": 18, "four_phonon_percent_of_heat_carrying_phonons_scattering": 21, "tunnelling_percent_of_conductivity": 19}, "ground_state": {"method": "r²SCAN+U", "program": "dft", "energy_above_hull_meV_per_atom": 44, "magnetic_order": "antiferromagnetic"}, "notes_on_the_results": {"notes": ["The direction of the lowest principal value lies 39° from c.", "The conductivity would be 30% higher without four-phonon scattering, and unchanged in the relaxation-time approximation.", "Our own correction for the longest sound waves, which phono3py's mesh samples poorly, gives 11% of the conductivity.", "Tunnelling isn't calculated again for the mean values without four-phonon scattering, with one isotope of each element and in grains, but is held at 0.75 W/(m K).", "By the fitted force constants, the lowest optical mode at Γ is 117 cm⁻¹, with 80% of its kinetic energy on O (55% on O1 and 14% on O3) and 13% on V; and the lowest mode of the waves that double the cell, at q = (1/2, 1/2, 1/2), is 88 cm⁻¹, with 72% of its kinetic energy on O (45% on O1 and 17% on O3), 17% on V and 10% on Si.", "At 600 K its phonons are strongly damped. Heat then also shifts their frequencies, which is left out, and can change the value by a third or more.", "A separate calculation of its harmonic spectrum, by frozen waves, found no imaginary mode at its own wavevectors.", "The remaining notes are on the crystal's structure and ground state.", "Learned potentials relaxed some other structures of this formula and put them higher, and DFT didn't calculate them, so one may still be lower."]}, "run_times": {"this_property": ["Drawing of randomly displaced supercells: 3 s on 4 vCPUs (AMD EPYC).", "r²SCAN+U single point, 74 runs (spin-polarised): from 36 s (66 atoms, 12 k-points) to 3.0 min (110 atoms, 8 k-points) on 16 vCPUs (AMD EPYC), summing to 1.7 h.", "PBEsol+U single point, 3 runs (22 atoms, spin-polarised): from 8 s (50 k-points) to 22 s (168 k-points) on 16 vCPUs (AMD EPYC), summing to 39 s.", "PBEsol+U single point, 2 runs (22 atoms, 24 k-points, spin-polarised, light settings): 8 to 11 s each on 4 vCPUs (AMD EPYC).", "PBEsol+U search for the lowest filling of the orbitals, 2 runs (22 atoms, spin-polarised, light settings): 5 s (16 k-points) and 35 s (12 k-points) on 4 vCPUs (AMD EPYC).", "PBEsol+U relaxation (22 atoms, 50 k-points, spin-polarised, 9 steps): 15 s on 16 vCPUs (AMD EPYC).", "PBEsol+U single point with band energies, 2 runs (22 atoms, 168 k-points, spin-polarised): 16 s (bands at 14 k-points) and 30 s (bands at 139 k-points) on 16 vCPUs (AMD EPYC).", "PBEsol+U DFPT permittivity and Born charges with their ground state (22 atoms, 72 k-points, 96-point k-mesh for the field's response in a reduced basis, spin-polarised): 6.6 min on 16 vCPUs (AMD EPYC).", "phono3py and FourPhonon, phonon Boltzmann transport with three-phonon scattering and randomly sampled four-phonon processes, after a fit of force constants to given forces (11 atoms, 891 three-phonon q-points): 8.3 min on 16 vCPUs (AMD EPYC).", "Together these used 31 vCPU-hours."]}}